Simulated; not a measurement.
{"formula": "Am2O2(CO3)", "space_group": "Cmcm", "property": "electric field gradients and quadrupole couplings", "method": {"name": "r²SCAN", "program": "dft", "known_error": "In our tests on 74 crystals, none a known magnet or with a U, 83 quadrupole couplings lay typically 10% from the measured ones, but small ones can be far off, and in four salts with nearly degenerate d orbitals Fe's Mössbauer splittings were mostly 1.6 to 3 times too large."}, "notes": ["The gradients are for atoms at rest. Vzz is the tensor's principal value of largest size. A coupling is the size of eQVzz/h, for the isotope's tabulated quadrupole moment Q (Stone, IAEA, INDC(NDS)-0833, 2021). A site's number counts its element's sites in the structure's order.", "Spin–orbit coupling is left out, which can move the gradients at and beside Am. In our tests it moved some heavy elements' by next to nothing, and Bi's in Bi₂Se₃ by over half.", "The gradients are those of the magnetic state, whose order, uneven filling of the orbitals or slight distortion can give a site a gradient or an asymmetry that the structure's symmetry forbids. Where it makes a site's atoms differ, the largest is given. An NQR line leaves out the hyperfine field of that order, which would split it.", "The remaining notes are on the crystal's structure and ground state.", "Nearly all the compounds of Am from which the hull is built are copies of like elements' compounds, so a missing competing phase is likelier than usual.", "A partly filled 5f shell has several states in r²SCAN, and a calculation can end in one that is up to 0.1 eV per atom above the lowest, with another gap and another ranking of the magnetic orders. In our tests against measurement, r²SCAN bound trivalent americium too weakly, by about 0.8 eV for each Am atom, and tetravalent by 0.4. So it can make americium divalent where it really isn't.", "The ground state's moments on americium are the spins alone, without the orbital moments that spin–orbit coupling brings. In trivalent americium, the usual kind, the orbital moment cancels the spin, so americium may really have no moment.", "r²SCAN puts the filled 5f levels of americium too high and the empty ones too low, so the real gap may be much wider than r²SCAN's, as it was by 1.5 to 2 eV in our tests of three dioxides.", "The ground state's two gaps alone don't show whether spin–orbit coupling has inverted the bands.", "With spin–orbit coupling a gap in r²SCAN is usually too narrow, unless the bands are inverted, so it needn't be nearer the real one than the gap without.", "r²SCAN can choose the wrong magnetic order, or give one to a crystal that really has none."], "caution": "Some of these results are doubtful; see the notes after them.", "values": {"sites": {"Am": {"Vzz_1e21_V_per_m2": null}, "C": {"Vzz_1e21_V_per_m2": 2.79, "asymmetry": 0.08}, "O1": {"Vzz_1e21_V_per_m2": 10.4, "asymmetry": 0.65, "Vzz_axis": "along b (towards a neighbouring C)", "isotope": "17O", "quadrupole_coupling_size_MHz": 6.45, "highest_NQR_line_MHz": 1.81}, "O2": {"Vzz_1e21_V_per_m2": -0.47, "asymmetry": 0.76, "Vzz_axis": "along c (towards a neighbouring Am)", "isotope": "17O", "quadrupole_coupling_size_MHz": 0.288, "highest_NQR_line_MHz": 0.079}, "O3": {"Vzz_1e21_V_per_m2": 12.3, "asymmetry": 0.89, "Vzz_axis": "towards a neighbouring C", "isotope": "17O", "quadrupole_coupling_size_MHz": 7.64, "highest_NQR_line_MHz": 2.06}}}, "structure": {"cell": {"a": 3.939, "b": 6.999, "c": 15.503}, "sites": [["Am", "8f", 0, 0.1679, 0.0939], ["C", "4c", 0, 0.4218, 0.25], ["O", "4c", 0, 0.2389, 0.25], ["O", "8f", 0, 0.1645, 0.5554], ["O", "8f", 0, 0.4923, 0.6766]], "relaxed_in": "r²SCAN", "starting_structure": "a guess, made by putting other elements into another crystal's structure, with its cell estimated from like compounds, by learned potentials and a fit to DFT's volumes"}, "ground_state": {"method": "r²SCAN", "program": "dft", "energy_above_hull_meV_per_atom": 0, "magnetic_order": "ferromagnetic", "kind_of_order_is_decided_in_this_method": false}, "notes_on_the_results": {"notes": ["In 10²¹ V/m², Vzz comes out as −7.88 (asymmetry 0.92) at Am. That isn't given as a value, since the f shell may be partly filled, and this calculation can't be relied on for which of its orbitals are filled.", "By Löwdin's projections, O1's p orbital along the axis of Vzz holds 1.43 electrons, and the two across it 1.68 each on average; O2's p orbital along the axis of Vzz holds 1.63 electrons, and the two across it 1.63 each on average; O3's p orbital along the axis of Vzz holds 1.41 electrons, and the two across it 1.71 each on average. These counts move charge from anions to cations, so they compare only between sites with like neighbours, and to about 0.03 electron. In our tests such counts followed large changes of a gradient, but not always those of about 10%.", "Where the asymmetry is near 1, Vzz's sign and axis say little.", "The remaining notes are on the crystal's structure and ground state.", "The magnetic order is undecided, since the lowest states are too close to rank with confidence.", "The gap depends on the order: in r²SCAN and on the same k-points, another state, with opposed spins and no net moment, has a gap that is 0.30 eV wider."]}, "run_times": {"this_property": ["r²SCAN single point with electric field gradients (16 atoms, 192 k-points, spin-polarised): 30 s on 16 vCPUs (Intel Xeon).", "r²SCAN single point (16 atoms, 192 k-points, spin-polarised): 40 s on 16 vCPUs (Intel Xeon).", "Together these used 19 vCPU-minutes."]}}